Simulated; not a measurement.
{"formula": "Mn4GaAl3", "space_group": "Pmmm", "property": "surface energy and work function", "of": {"face": "(0 1 0)", "terminations": ["Mn2Al2, with Mn2GaAl at 1.96 Å beneath it as cut", "Mn2GaAl, with Mn2Al2 at 1.96 Å beneath it as cut"]}, "method": {"name": "r²SCAN on a slab", "program": "dft", "known_error": "In our r²SCAN tests on four faces of Fe and Ni, work functions were 0.25 to 1.0 eV too low, and Fe's mean surface energy matched measurement; other magnets' are untested."}, "notes": ["The slab was started in the crystal's magnetic order, and no other was tried at the face.", "The surface stress is rough: in our test on one face of a metal, it went from 0.8 to 1.9 N/m with the mesh and the thickness.", "The moments are sizes, for each element's outermost atoms, however deep those lie. Each is within a sphere whose radius is about 0.4 of its atom's shortest bond, so a change in that bond at the face changes the value by that alone.", "The slab's two sides differ, so its energy and stress are their means, and any pair of numbers is in the order of the terminations.", "The slab is bare and stoichiometric. A learned potential (PET-OMat) chose its cut and starting positions, from which r²SCAN relaxed it, with its middle held. A reconstruction may have been missed, and no other thickness was tried.", "The remaining notes are on the crystal's structure and ground state.", "r²SCAN can give a metal moments that are too large, or that the real one lacks, and can choose the wrong order.", "r²SCAN's large moments on Mn made several metals' volumes over 5% too large in our tests."], "caution": "The crystal's structure or ground state is in some doubt; see the notes after the results.", "structure": {"cell": {"a": 3.614, "b": 3.927, "c": 7.858}, "sites": [["Mn", "1a", 0, 0, 0], ["Mn", "1c", 0, 0, 0.5], ["Mn", "2r", 0, 0.5, 0.2491], ["Ga", "1f", 0.5, 0.5, 0], ["Al", "1h", 0.5, 0.5, 0.5], ["Al", "2s", 0.5, 0, 0.252]], "relaxed_in": "r²SCAN", "starting_structure": "a calculated one from the Alexandria database", "slab": {"atoms": 48, "thickness_A": 11.8, "surface_cell": {"a": 7.23, "b": 7.86, "gamma": 90.0}}}, "values": {"mean_surface_energy_J_per_m2": 1.68, "work_function_eV": [4.54, 4.5], "mean_tensile_surface_stress_averaged_over_directions_N_per_m": 1.1, "outer_atoms_move_out_from_slab_middle_A": [{"Mn": 0.06, "Al": 0.03}, {"Mn": 0.1, "Ga": 0.01, "Al": 0.03}], "moment_within_spheres_of_topmost_atoms_μB": [{"Mn": 3.8}, {"Mn": 3.86}], "their_moment_within_spheres_in_the_crystal_μB": [{"Mn": 3.24}, {"Mn": 3.24}]}, "ground_state": {"method": "r²SCAN", "program": "dft", "energy_above_hull_meV_per_atom": 0, "magnetic_order": "antiferromagnetic"}, "notes_on_the_results": {"notes": ["The cut breaks 21.1 Mn–Al (2.67 Å), 14.1 Mn–Mn (2.77 to 2.78 Å), 7.0 Al–Al (2.77 Å), 7.0 Ga–Al (2.79 Å) and 7.0 Mn–Ga (2.67 Å) bonds per nm², for the two new faces together.", "The remaining notes are on the crystal's structure and ground state.", "Against the structure on which the magnetic orders were first compared, the lowest one's relaxation strains the crystal by up to 2.9%."]}, "run_times": {"this_property": ["The learned potential PET-OMat, first guess at the structure, which DFT may not use (16 atoms): 9 s on 4 vCPUs (AMD EPYC).", "The learned potential PET-OMat, screening and relaxations of candidate slabs, 3 runs (at most 96 atoms): from 25 s (1 face) to 1.9 min (12 faces) on 16 vCPUs (AMD EPYC), summing to 2.9 min.", "r²SCAN relaxation in a fixed cell, 3 runs (spin-polarised, cell with vacuum): from 57 s (48 atoms, 25 k-points, 5 steps) to 3.1 min (80 atoms, 16 k-points, 4 steps) on 16 vCPUs (Intel Xeon), summing to 5.6 min.", "r²SCAN single point, 6 runs (spin-polarised): from 33 s (16 atoms, 952 k-points) to 4.1 min (80 atoms, 36 k-points, cell with vacuum) on 16 vCPUs, summing to 11 min.", "Together these used 5.3 vCPU-hours.", "These runs were for 3 cuts of its faces together."]}}